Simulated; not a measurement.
{"formula": "LaInO3", "space_group": "P6_3/mmc", "property": "electronic permittivity and Born charges", "method": {"name": "HSE06 perturbation theory, with the ions held, on the structure from r²SCAN", "program": "dft", "known_error": "In our tests of HSE06 on 19 crystals without moments, the electronic permittivity was typically 2% from the measured one, and at worst 35% too low."}, "notes": ["The indices and the reflectance, at normal incidence, hold well below the gap and above the vibrations, and the polarisability is by Clausius and Mossotti's relation. A single permittivity is a mean over directions, and the single index and the reflectance follow from the mean electronic permittivity. The principal indices are listed lowest first, and the birefringence is their spread.", "Tensors have x along a and y in the plane of a and b, and a Born tensor is that of the atom at its site's listed position, with a row for each direction of the field. An element's sites are numbered in the structure's order.", "The structure's stability wasn't tested in HSE06.", "The remaining notes are on the crystal's structure and ground state.", "The gap in r²SCAN is typically 20 to 30% too narrow, by our tests."], "values": {"electronic_permittivity": 3.91, "refractive_index": 1.98, "principal_refractive_indices": [1.965, 1.983, 1.983], "birefringence": 0.018, "reflectance_below_the_gap": 0.108, "electronic_polarisability_Å3_per_formula_unit": 9.23, "electronic_permittivity_tensor": [[3.93, 0, 0], [0, 3.93, 0], [0, 0, 3.86]], "born_charges_e": [{"site": "La", "mean": 4.05, "tensor": [[4.32, 0, 0], [0, 4.32, 0], [0, 0, 3.51]]}, {"site": "In", "mean": 3.13, "tensor": [[2.96, 0, 0], [0, 2.96, 0], [0, 0, 3.46]]}, {"site": "O1", "mean": -2.23, "tensor": [[-2.38, 0, 0], [0, -2.38, 0], [0, 0, -1.95]]}, {"site": "O2", "mean": -2.47, "tensor": [[-2.45, 0, 0], [0, -2.45, 0], [0, 0, -2.51]]}]}, "structure": {"cell": {"a": 3.837, "c": 12.318}, "sites": [["La", "2a", 0, 0, 0], ["In", "2c", "1/3", "2/3", 0.25], ["O", "2b", 0, 0, 0.25], ["O", "4f", "1/3", "2/3", 0.0818]], "relaxed_in": "r²SCAN", "starting_structure": "a calculated one from the Alexandria database"}, "ground_state": {"method": "r²SCAN", "program": "dft", "energy_above_hull_meV_per_atom": 30, "magnetic_order": "none"}, "notes_on_the_results": {"notes": ["The remaining notes are on the crystal's structure and ground state.", "The crystal lies 30 meV per atom above another structure of this formula, a measured one (COD 2013696) in space group Pnma."]}, "run_times": {"this_property": ["HSE06 single point (10 atoms, 50 k-points): 11 s on 16 vCPUs (AMD EPYC).", "HSE06 DFPT permittivity and Born charges with their ground state (10 atoms, 50 k-points, further k-points of its own for the field's response): 38 s on 16 vCPUs (AMD EPYC).", "Together these used 13 vCPU-minutes."]}}